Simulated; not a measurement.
{"formula": "Mg2RhGe2", "space_group": "C2/m", "property": "Bader charges", "method": {"name": "r²SCAN, with Bader's analysis of the density", "program": "our DFT code", "known_error": "In our tests on over 100 crystals, our DFT code's and VASP's mean charges of an element differed by 0.01 e in the median, and by about 0.3 e at most, in perchlorates, where our DFT code's match a calculation with all the electrons."}, "notes": ["Sites are numbered by element in the order of the structure's list, and are given only where an element's atoms differ by 0.05 e or more.", "A Bader charge is not an oxidation state: in a salt it's usually smaller, and in an alloy it also counts how the atoms share the space.", "Our own script averages the atoms' charges, and gives any maximum of the density on a bond between two like atoms of a non-metal or metalloid to those atoms.", "Electrons between the atoms, as in an electride, count as an atom's unless the density has a maximum there."], "structure": {"cell": {"a": 9.78, "b": 4.095, "c": 9.847, "beta": 115.77}, "sites": [["Mg", "4i", 0.001, 0, 0.1767], ["Mg", "4i", 0.1899, 0, 0.6155], ["Rh", "4i", 0.2807, 0, 0.1572], ["Ge", "4i", 0.3561, 0, 0.9437], ["Ge", "4i", 0.474, 0, 0.6138]], "relaxed_in": "r²SCAN", "starting_structure": "a calculated one from the Alexandria database"}, "values": {"mean_charges_e": {"Mg": 1.6, "Rh": -1.44, "Ge": -0.88}, "charges_of_unlike_sites_e": {"Ge1": -0.33, "Ge2": -1.43}, "mean_basin_volumes_Å3": {"Mg": 6.5, "Rh": 25.1, "Ge": 25.3}}, "ground_state": {"method": "r²SCAN", "program": "our DFT code", "energy_above_hull_meV_per_atom": 36, "magnetic_order": "none"}, "run_times": {"this_property": ["Our DFT code, r²SCAN single point with Bader charges (10 atoms, 540 k-points): 18 s on 16 vCPUs (AMD EPYC)."]}}